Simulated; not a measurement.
{"formula": "KAgTe", "space_group": "P6_3/mmc", "property": "effective masses", "method": {"name": "r²SCAN+rVV10 without spin–orbit coupling or phonons, as the bare bands' conductivity masses, averaged over each edge's carriers at 300 K", "program": "The DFT code and BoltzTraP2 26.3.1", "known_error": "In our tests against HSE06 with spin–orbit coupling, r²SCAN's mean masses were 8% off for the electrons of 12 semiconductors and 13% off for the holes of nine, which were mostly too light."}, "notes": ["A carrier's mass is the harmonic mean over directions.", "The distance to the next band is the least at one k-point, among the states within 0.1 eV of the edge.", "Spin–orbit coupling on its heavy atoms can change the masses markedly.", "Spin–orbit coupling splits a degenerate valence top, and can make the holes' density-of-states mass lighter.", "The remaining notes are on the crystal's structure and ground state.", "r²SCAN+rVV10 puts Cu's and Ag's filled d levels too high, so such a compound's gap is typically 0.6 to 1.1 eV too narrow, and can close.", "With spin–orbit coupling a gap in r²SCAN+rVV10 is usually too narrow, so it needn't be nearer the real one than the gap without."], "structure": {"cell": {"a": 4.777, "c": 9.314}, "sites": [["K", "2a", 0, 0, 0], ["Ag", "2c", "1/3", "2/3", 0.25], ["Te", "2d", "1/3", "2/3", 0.75]], "relaxed_in": "r²SCAN+rVV10", "starting_structure": "a calculated one, made by putting other elements into a structure from the Materials Project or the Crystallography Open Database and relaxing it with the learned potential PET-OMat"}, "values": {"electron_mass_mₑ": 0.12, "electron_masses_by_direction_mₑ": {"in the ab plane": 0.09, "along c": 0.44}, "electron_density_of_states_mass_mₑ": 0.14, "effective_density_of_conduction_states_at_300_K_per_cm3": 1.4e+18, "conduction_bottom_at": "Γ", "distance_to_the_next_conduction_band_eV": 0.38, "hole_mass_mₑ": 0.36, "hole_masses_by_direction_mₑ": {"in the ab plane": 0.25, "along c": 3.0}, "hole_density_of_states_mass_mₑ": 0.85, "effective_density_of_valence_states_at_300_K_per_cm3": 2e+19, "valence_top_at": "Γ", "distance_to_the_next_valence_band_eV": 0.0}, "ground_state": {"method": "r²SCAN+rVV10", "program": "dft", "energy_above_hull_meV_per_atom": 0, "magnetic_order": "none"}, "notes_on_the_results": {"notes": ["Two bands meet at the valence top, to within 5 meV."]}, "run_times": {"this_property": ["r²SCAN+rVV10 single point with band energies, 4 runs (6 atoms, 196 k-points): from 6 s (bands at 36 k-points) to 15 s (bands at 110 k-points) on 4 vCPUs, summing to 43 s.", "r²SCAN+rVV10 single point with band energies, 2 runs (6 atoms, 196 k-points, bands at 320 k-points): 7 to 8 s each on 16 vCPUs (AMD EPYC).", "BoltzTraP2, band interpolation and Boltzmann transport (6 atoms, 6 bands, 230 irreducible k-points): 20 s on 4 vCPUs (AMD EPYC).", "Together these used 8.2 vCPU-minutes."]}}